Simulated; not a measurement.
{"formula": "CaSnSb2", "space_group": "I4/mcm", "property": "Mössbauer parameters", "of": {"nucleus": "119Sn"}, "method": {"name": "r²SCAN+rVV10", "program": "dft", "known_error": "In our tests its isomer shifts missed 27 measured ones by 0.12 mm/s on average, and its splittings were typically a quarter off, and too large for tin(II)."}, "notes": ["The parameters are for atoms at rest. Velocities are for the γ ray of 23.87 keV. The splitting has the sign of eQVzz, for the excited level's tabulated quadrupole moment Q of −132 mb (Stone, IAEA, INDC(NDS)-0833, 2021).", "The isomer shift is against CaSnO₃ or SnO₂, from the density at the nucleus by a straight line that is fitted to the measured shifts of 27 sites. How well it ranks similar crystals hasn't been tested.", "Spin–orbit coupling is left out, which can move the gradients at and beside Sn and Sb. In our tests it moved some heavy elements' by next to nothing, and Bi's in Bi₂Se₃ by over half."], "values": {"sites": {"Sn": {"isomer_shift_mm_per_s": 2.21, "quadrupole_splitting_mm_per_s": -0.11, "Vzz_1e21_V_per_m2": 1.35, "asymmetry": 0, "Vzz_axis": "along c"}}}, "structure": {"cell": {"a": 8.071, "c": 7.095}, "sites": [["Ca", "4a", 0, 0, 0.25], ["Sn", "4b", 0, 0.5, 0.25], ["Sb", "8h", 0.1983, 0.6983, 0]], "relaxed_in": "r²SCAN+rVV10", "starting_structure": "a calculated one from the Alexandria database"}, "ground_state": {"method": "r²SCAN+rVV10", "program": "dft", "energy_above_hull_meV_per_atom": 37, "magnetic_order": "none"}, "notes_on_the_results": {"notes": ["By Löwdin's projections, Sn's valence shell holds 1.47 s and 2.37 p electrons, of which the p orbital along the axis of Vzz holds 0.76 electrons, and the two across it 0.81 each on average. These counts move charge from anions to cations, so they compare only between sites with like neighbours, and to about 0.03 electron. In our tests an imbalance of under 0.2 electron followed the gradient poorly. In a few test crystals an s electron was worth about +3.6 mm/s of shift, and a p electron −0.4."]}, "run_times": {"this_property": ["r²SCAN+rVV10 single point with electric field gradients, 2 runs (8 atoms): 9 s (768 k-points) and 17 s (12×12×12 k-mesh) on 16 vCPUs (AMD EPYC).", "r²SCAN+rVV10 single point (8 atoms, 360 k-points): 22 s on 4 vCPUs (AMD EPYC).", "Together these used 8.4 vCPU-minutes."]}}